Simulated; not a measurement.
{"material": "In₀.₈₇₅Al₀.₁₂₅As₀.₃₁₂₅Sb₀.₆₈₇₅/Cd₀.₃₁₂₅Mg₀.₆₈₇₅S₀.₁₂₅Te₀.₈₇₅ on MgS₀.₁₈₇₅Te₀.₈₁₂₅(110)", "family": "junctions between semiconductors of different families", "design": {"substrate": "MgS0.1875Te0.8125", "face": "110", "first": "In0.875Al0.125As0.3125Sb0.6875", "second": "Cd0.3125Mg0.6875S0.125Te0.875"}, "junction": "In₀.₈₇₅Al₀.₁₂₅As₀.₃₁₂₅Sb₀.₆₈₇₅/Cd₀.₃₁₂₅Mg₀.₆₈₇₅S₀.₁₂₅Te₀.₈₇₅ on MgS₀.₁₈₇₅Te₀.₈₁₂₅(110)", "substrate": "MgS0.1875Te0.8125", "face": "110", "method": "VASP. Each layer is strained to the substrate's lattice and relaxed in r²SCAN+rVV10. Its band edges are HSE06's, plus the shift that spin–orbit coupling gives the valence edge in r²SCAN. A superlattice of the two, relaxed in r²SCAN, lines them up. An alloy's conduction edge is the centre of its lowest unfolded valley. Its valence edge comes from the centre of its cell's three top levels, split again by the standard three-band formula, with its parents' calculated splitting under this strain and the cell's own strength of spin–orbit coupling.", "check_against_measurements": {"summary": "Against 14 measured junctions between families, the barrier for holes missed by 0.38 eV on average and by up to 0.75. Ten have germanium or its tin alloy as one side, six of them from one laboratory, and all ten steps came out too large in size. Only two join a III–V to a II–VI, and both came out about 0.2 eV too small. The other two, with silicon and copper chloride, came out 0.6 eV too small, and silicon-rich layers were left out of these rules after that was seen. Ten were measured on (001), where the offset depends on the interface's make-up, and all were calculated on (110). Barriers for electrons missed by 0.34 on average, their changes were no better than predicting none, and the gaps weren't scored.", "properties": {"barrier for holes": {"bar": "missed, with values 0.38 eV off on average against a bar of 0.34, though its error in a change is 0.17 where predicting no change has 0.49", "least_change_taken_as_resolved": "0.65 eV"}}, "failed": {"barrier for electrons": "an error in a change of 0.34 eV, against a bar of 0.17 and 0.33 for predicting no change"}}, "limits": "The atoms are at rest and the interfaces abrupt. Each layer is taken as coherent and uniform, whether or not it could be grown so. This method's gaps are mostly too small, by up to about 0.3 eV in cubic III–V compounds, 0.5 in cubic II–VI ones and 0.9 in ZnO, so it can close a narrow gap that is really open. Real interfaces between families mix and dope each other, which is left out. Against the centre of the top levels in cells of 256 atoms, in r²SCAN without spin–orbit coupling, an alloy's valence edge was mostly within 0.04 eV, but up to 0.12 too low in alloys of very unlike anions, whose highest, partly localised level lay up to 0.18 above it. The small cell also mixes the valleys, so the conduction edge can lie 0.3 eV above the cell's lowest level, and is then uncertain by about 0.1.", "definition": "A barrier is the step in energy that a carrier meets in passing from the first layer into the second, as the mean of the superlattice's two interfaces. For electrons it is the second layer's conduction edge less the first's, and for holes the first layer's valence edge less the second's.", "barriers_eV": {"HSE06": {"electrons": 0.983, "holes": 1.137}, "HSE06 with spin–orbit coupling": {"electrons": 0.983, "holes": 1.11}}, "alignment_as_calculated": "of type I, with both carriers in the first layer", "first_layer": {"material": "In0.875Al0.125As0.3125Sb0.6875", "cell": "one special quasirandom structure of 32 atoms", "unstrained_a_by_Vegards_law_A": 6.342, "mean_strain_in_plane_percent": -0.65, "strain_along_growth_axis_percent": 0.51, "mean_tensile_stress_in_plane_GPa": -0.6, "mean_bond_lengths_A": {"Al–As": 2.523, "Al–Sb": 2.673, "In–As": 2.665, "In–Sb": 2.8}, "band_gap_eV": {"HSE06": 0.389, "HSE06 with spin–orbit coupling": 0.199}, "HSE06_valleys_above_conduction_edge_eV": {"Γ": [0.0], "L": [0.84, 0.84, 0.75, 0.73], "Δ": [1.38, 1.39, 1.3], "X": [1.4, 1.43, 1.32]}, "splitting_of_top_two_valence_bands_from_its_parents_under_this_strain_eV": 0.049, "small_cells_own_highest_level_above_the_valence_edge_eV": 0.007, "structure_before_relaxing": {"cell_A": [[8.911, 0.0, 0.0], [0.0, 12.602, 0.0], [0.0, 0.0, 9.004]], "symbols": ["In", "As", "In", "As", "In", "Sb", "In", "As", "In", "Sb", "In", "Sb", "In", "As", "In", "Sb", "In", "Sb", "In", "Sb", "In", "Sb", "In", "As", "In", "Sb", "Al", "Sb", "Al", "Sb", "In", "Sb"], "positions_A": [[0.0, 0.0, 1.125], [0.0, 1.575, 3.376], [2.228, 3.15, 3.376], [2.228, 4.726, 1.125], [0.0, 0.0, 5.627], [0.0, 1.575, 7.878], [2.228, 3.15, 7.878], [2.228, 4.726, 5.627], [0.0, 6.301, 1.125], [0.0, 7.876, 3.376], [2.228, 9.452, 3.376], [2.228, 11.027, 1.125], [0.0, 6.301, 5.627], [0.0, 7.876, 7.878], [2.228, 9.452, 7.878], [2.228, 11.027, 5.627], [4.455, 0.0, 1.125], [4.455, 1.575, 3.376], [6.683, 3.15, 3.376], [6.683, 4.726, 1.125], [4.455, 0.0, 5.627], [4.455, 1.575, 7.878], [6.683, 3.15, 7.878], [6.683, 4.726, 5.627], [4.455, 6.301, 1.125], [4.455, 7.876, 3.376], [6.683, 9.452, 3.376], [6.683, 11.027, 1.125], [4.455, 6.301, 5.627], [4.455, 7.876, 7.878], [6.683, 9.452, 7.878], [6.683, 11.027, 5.627]]}, "structure_after_relaxing": {"cell_A": [[8.911, 0.0, 0.0], [0.0, 12.602, 0.0], [0.0, 0.0, 9.015]], "symbols": ["In", "As", "In", "As", "In", "Sb", "In", "As", "In", "Sb", "In", "Sb", "In", "As", "In", "Sb", "In", "Sb", "In", "Sb", "In", "Sb", "In", "As", "In", "Sb", "Al", "Sb", "Al", "Sb", "In", "Sb"], "positions_A": [[-0.021, 0.131, 1.243], [0.017, 1.698, 3.411], [2.153, 3.288, 3.406], [2.194, 4.736, 1.14], [-0.005, 0.111, 5.524], [0.005, 1.655, 7.866], [2.24, 3.346, 7.866], [2.297, 4.826, 5.621], [0.075, 6.312, 1.049], [-0.064, 7.861, 3.383], [2.253, 9.404, 3.402], [2.195, 11.004, 1.117], [-0.002, 6.258, 5.693], [0.014, 7.776, 7.868], [2.137, 9.338, 7.862], [2.185, 11.018, 5.642], [4.481, -0.003, 1.129], [4.44, 1.639, 3.398], [6.76, 3.213, 3.495], [6.705, 4.714, 1.126], [4.466, -0.027, 5.636], [4.443, 1.622, 7.874], [6.663, 3.272, 7.758], [6.613, 4.823, 5.621], [4.368, 6.234, 1.16], [4.528, 7.78, 3.498], [6.671, 9.379, 3.398], [6.718, 10.917, 1.211], [4.459, 6.132, 5.617], [4.441, 7.712, 7.786], [6.772, 9.321, 7.879], [6.729, 10.938, 5.556]]}}, "second_layer": {"material": "Cd0.3125Mg0.6875S0.125Te0.875", "cell": "one special quasirandom structure of 32 atoms", "unstrained_a_by_Vegards_law_A": 6.381, "mean_strain_in_plane_percent": -1.25, "strain_along_growth_axis_percent": 1.11, "mean_tensile_stress_in_plane_GPa": -0.7, "mean_bond_lengths_A": {"Cd–S": 2.614, "Cd–Te": 2.809, "Mg–S": 2.481, "Mg–Te": 2.776}, "band_gap_eV": {"HSE06": 2.509, "HSE06 with spin–orbit coupling": 2.292}, "HSE06_valleys_above_conduction_edge_eV": {"Γ": [0.0], "X": [0.79, 0.8, 0.72], "Δ": [0.92, 0.94, 0.85], "L": [1.06, 1.06, 0.89, 0.88]}, "splitting_of_top_two_valence_bands_from_its_parents_under_this_strain_eV": 0.089, "small_cells_own_highest_level_above_the_valence_edge_eV": 0.003, "structure_before_relaxing": {"cell_A": [[8.911, 0.0, 0.0], [0.0, 12.602, 0.0], [0.0, 0.0, 9.093]], "symbols": ["Cd", "Te", "Cd", "Te", "Mg", "Te", "Cd", "Te", "Mg", "S", "Mg", "Te", "Cd", "Te", "Mg", "Te", "Mg", "Te", "Cd", "Te", "Mg", "Te", "Mg", "S", "Mg", "Te", "Mg", "Te", "Mg", "Te", "Mg", "Te"], "positions_A": [[0.0, 0.0, 1.137], [0.0, 1.575, 3.41], [2.228, 3.15, 3.41], [2.228, 4.726, 1.137], [0.0, 0.0, 5.683], [0.0, 1.575, 7.956], [2.228, 3.15, 7.956], [2.228, 4.726, 5.683], [0.0, 6.301, 1.137], [0.0, 7.876, 3.41], [2.228, 9.452, 3.41], [2.228, 11.027, 1.137], [0.0, 6.301, 5.683], [0.0, 7.876, 7.956], [2.228, 9.452, 7.956], [2.228, 11.027, 5.683], [4.455, 0.0, 1.137], [4.455, 1.575, 3.41], [6.683, 3.15, 3.41], [6.683, 4.726, 1.137], [4.455, 0.0, 5.683], [4.455, 1.575, 7.956], [6.683, 3.15, 7.956], [6.683, 4.726, 5.683], [4.455, 6.301, 1.137], [4.455, 7.876, 3.41], [6.683, 9.452, 3.41], [6.683, 11.027, 1.137], [4.455, 6.301, 5.683], [4.455, 7.876, 7.956], [6.683, 9.452, 7.956], [6.683, 11.027, 5.683]]}, "structure_after_relaxing": {"cell_A": [[8.911, 0.0, 0.0], [0.0, 12.602, 0.0], [0.0, 0.0, 9.124]], "symbols": ["Cd", "Te", "Cd", "Te", "Mg", "Te", "Cd", "Te", "Mg", "S", "Mg", "Te", "Cd", "Te", "Mg", "Te", "Mg", "Te", "Cd", "Te", "Mg", "Te", "Mg", "S", "Mg", "Te", "Mg", "Te", "Mg", "Te", "Mg", "Te"], "positions_A": [[-0.021, 0.026, 1.117], [-0.036, 1.575, 3.466], [2.237, 3.18, 3.405], [2.18, 4.83, 1.152], [-0.013, -0.029, 5.706], [-0.079, 1.616, 7.922], [2.221, 3.197, 7.982], [2.231, 4.81, 5.676], [-0.027, 6.497, 1.346], [-0.026, 7.851, 3.429], [2.037, 9.256, 3.449], [2.244, 10.938, 1.191], [-0.129, 6.345, 5.588], [-0.039, 7.833, 8.002], [2.219, 9.418, 7.981], [2.199, 10.937, 5.669], [4.482, 0.016, 1.141], [4.5, 1.557, 3.444], [6.683, 3.322, 3.563], [6.742, 4.764, 1.132], [4.435, -0.034, 5.702], [4.548, 1.608, 7.96], [6.711, 3.403, 7.778], [6.691, 4.79, 5.707], [4.485, 6.323, 1.147], [4.473, 7.834, 3.458], [6.862, 9.273, 3.436], [6.665, 10.919, 1.195], [4.653, 6.17, 5.673], [4.465, 7.795, 7.93], [6.657, 9.465, 7.98], [6.683, 10.944, 5.655]]}}, "superlattice_before_relaxing": {"cell_A": [[8.911, 0.0, 0.0], [0.0, 12.602, 0.0], [0.0, 0.0, 36.277]], "symbols": ["In", "As", "In", "As", "In", "Sb", "In", "As", "In", "Sb", "In", "Sb", "In", "As", "In", "Sb", "In", "Sb", "In", "Sb", "In", "Sb", "In", "As", "In", "Sb", "Al", "Sb", "Al", "Sb", "In", "Sb", "In", "As", "In", "As", "In", "Sb", "In", "As", "In", "Sb", "In", "Sb", "In", "As", "In", "Sb", "In", "Sb", "In", "Sb", "In", "Sb", "In", "As", "In", "Sb", "Al", "Sb", "Al", "Sb", "In", "Sb", "Cd", "Te", "Cd", "Te", "Mg", "Te", "Cd", "Te", "Mg", "S", "Mg", "Te", "Cd", "Te", "Mg", "Te", "Mg", "Te", "Cd", "Te", "Mg", "Te", "Mg", "S", "Mg", "Te", "Mg", "Te", "Mg", "Te", "Mg", "Te", "Cd", "Te", "Cd", "Te", "Mg", "Te", "Cd", "Te", "Mg", "S", "Mg", "Te", "Cd", "Te", "Mg", "Te", "Mg", "Te", "Cd", "Te", "Mg", "Te", "Mg", "S", "Mg", "Te", "Mg", "Te", "Mg", "Te", "Mg", "Te"], "positions_A": [[8.89, 0.131, 1.243], [0.017, 1.698, 3.411], [2.153, 3.288, 3.406], [2.194, 4.736, 1.14], [8.906, 0.111, 5.524], [0.005, 1.655, 7.866], [2.24, 3.346, 7.866], [2.297, 4.826, 5.621], [0.075, 6.312, 1.049], [8.847, 7.861, 3.383], [2.253, 9.404, 3.402], [2.195, 11.004, 1.117], [8.909, 6.258, 5.693], [0.014, 7.776, 7.868], [2.137, 9.338, 7.862], [2.185, 11.018, 5.642], [4.481, 12.599, 1.129], [4.44, 1.639, 3.398], [6.76, 3.213, 3.495], [6.705, 4.714, 1.126], [4.466, 12.575, 5.636], [4.443, 1.622, 7.874], [6.663, 3.272, 7.758], [6.613, 4.823, 5.621], [4.368, 6.234, 1.16], [4.528, 7.78, 3.498], [6.671, 9.379, 3.398], [6.718, 10.917, 1.211], [4.459, 6.132, 5.617], [4.441, 7.712, 7.786], [6.772, 9.321, 7.879], [6.729, 10.938, 5.556], [8.89, 0.131, 10.258], [0.017, 1.698, 12.426], [2.153, 3.288, 12.421], [2.194, 4.736, 10.154], [8.906, 0.111, 14.539], [0.005, 1.655, 16.88], [2.24, 3.346, 16.881], [2.297, 4.826, 14.636], [0.075, 6.312, 10.063], [8.847, 7.861, 12.398], [2.253, 9.404, 12.416], [2.195, 11.004, 10.132], [8.909, 6.258, 14.708], [0.014, 7.776, 16.883], [2.137, 9.338, 16.876], [2.185, 11.018, 14.657], [4.481, 12.599, 10.144], [4.44, 1.639, 12.413], [6.76, 3.213, 12.51], [6.705, 4.714, 10.141], [4.466, 12.575, 14.651], [4.443, 1.622, 16.889], [6.663, 3.272, 16.773], [6.613, 4.823, 14.635], [4.368, 6.234, 10.175], [4.528, 7.78, 12.513], [6.671, 9.379, 12.412], [6.718, 10.917, 10.226], [4.459, 6.132, 14.632], [4.441, 7.712, 16.801], [6.772, 9.321, 16.893], [6.729, 10.938, 14.571], [8.89, 0.026, 19.146], [8.875, 1.575, 21.496], [2.237, 3.18, 21.434], [2.18, 4.83, 19.181], [8.898, 12.573, 23.736], [8.832, 1.616, 25.951], [2.221, 3.197, 26.011], [2.231, 4.81, 23.705], [8.884, 6.497, 19.375], [8.885, 7.851, 21.458], [2.037, 9.256, 21.479], [2.244, 10.938, 19.22], [8.782, 6.345, 23.618], [8.872, 7.833, 26.031], [2.219, 9.418, 26.01], [2.199, 10.937, 23.698], [4.482, 0.016, 19.17], [4.5, 1.557, 21.474], [6.683, 3.322, 21.592], [6.742, 4.764, 19.161], [4.435, 12.568, 23.731], [4.548, 1.608, 25.989], [6.711, 3.403, 25.808], [6.691, 4.79, 23.736], [4.485, 6.323, 19.177], [4.473, 7.834, 21.488], [6.862, 9.273, 21.465], [6.665, 10.919, 19.225], [4.653, 6.17, 23.703], [4.465, 7.795, 25.96], [6.657, 9.465, 26.009], [6.683, 10.944, 23.684], [8.89, 0.026, 28.27], [8.875, 1.575, 30.62], [2.237, 3.18, 30.558], [2.18, 4.83, 28.305], [8.898, 12.573, 32.86], [8.832, 1.616, 35.075], [2.221, 3.197, 35.135], [2.231, 4.81, 32.829], [8.884, 6.497, 28.499], [8.885, 7.851, 30.582], [2.037, 9.256, 30.603], [2.244, 10.938, 28.344], [8.782, 6.345, 32.742], [8.872, 7.833, 35.155], [2.219, 9.418, 35.134], [2.199, 10.937, 32.822], [4.482, 0.016, 28.294], [4.5, 1.557, 30.598], [6.683, 3.322, 30.716], [6.742, 4.764, 28.285], [4.435, 12.568, 32.855], [4.548, 1.608, 35.113], [6.711, 3.403, 34.931], [6.691, 4.79, 32.86], [4.485, 6.323, 28.301], [4.473, 7.834, 30.612], [6.862, 9.273, 30.589], [6.665, 10.919, 28.348], [4.653, 6.17, 32.827], [4.465, 7.795, 35.083], [6.657, 9.465, 35.133], [6.683, 10.944, 32.808]]}, "superlattice_after_relaxing": {"cell_A": [[8.911, 0.0, 0.0], [0.0, 12.602, 0.0], [0.0, 0.0, 36.277]], "symbols": ["In", "As", "In", "As", "In", "Sb", "In", "As", "In", "Sb", "In", "Sb", "In", "As", "In", "Sb", "In", "Sb", "In", "Sb", "In", "Sb", "In", "As", "In", "Sb", "Al", "Sb", "Al", "Sb", "In", "Sb", "In", "As", "In", "As", "In", "Sb", "In", "As", "In", "Sb", "In", "Sb", "In", "As", "In", "Sb", "In", "Sb", "In", "Sb", "In", "Sb", "In", "As", "In", "Sb", "Al", "Sb", "Al", "Sb", "In", "Sb", "Cd", "Te", "Cd", "Te", "Mg", "Te", "Cd", "Te", "Mg", "S", "Mg", "Te", "Cd", "Te", "Mg", "Te", "Mg", "Te", "Cd", "Te", "Mg", "Te", "Mg", "S", "Mg", "Te", "Mg", "Te", "Mg", "Te", "Mg", "Te", "Cd", "Te", "Cd", "Te", "Mg", "Te", "Cd", "Te", "Mg", "S", "Mg", "Te", "Cd", "Te", "Mg", "Te", "Mg", "Te", "Cd", "Te", "Mg", "Te", "Mg", "S", "Mg", "Te", "Mg", "Te", "Mg", "Te", "Mg", "Te"], "positions_A": [[8.882, 0.14, 1.387], [0.013, 1.817, 3.441], [2.159, 3.398, 3.471], [2.213, 4.775, 1.203], [8.907, 0.192, 5.525], [0.005, 1.744, 7.857], [2.241, 3.431, 7.872], [2.296, 4.94, 5.659], [0.014, 6.214, 1.188], [8.842, 7.968, 3.372], [2.258, 9.529, 3.297], [2.2, 11.098, 0.986], [8.91, 6.378, 5.704], [0.014, 7.869, 7.899], [2.136, 9.433, 7.866], [2.176, 11.075, 5.606], [4.483, 12.668, 1.191], [4.435, 1.748, 3.418], [6.746, 3.331, 3.465], [6.68, 4.6, 0.96], [4.458, 12.64, 5.633], [4.444, 1.7, 7.875], [6.662, 3.364, 7.747], [6.615, 4.929, 5.608], [4.426, 6.206, 1.26], [4.528, 7.884, 3.496], [6.662, 9.494, 3.395], [6.703, 10.992, 1.206], [4.459, 6.241, 5.622], [4.444, 7.814, 7.786], [6.777, 9.413, 7.89], [6.732, 11.018, 5.571], [8.891, 0.214, 10.24], [0.021, 1.788, 12.392], [2.159, 3.377, 12.38], [2.198, 4.835, 10.141], [8.899, 0.218, 14.509], [-0.003, 1.717, 16.86], [2.271, 3.307, 16.651], [2.302, 4.936, 14.565], [0.07, 6.404, 10.103], [8.85, 7.947, 12.455], [2.256, 9.511, 12.471], [2.197, 11.086, 10.155], [8.904, 6.352, 14.791], [-0.01, 7.789, 17.018], [2.137, 9.286, 16.815], [2.195, 11.135, 14.725], [4.482, 12.688, 10.164], [4.437, 1.715, 12.451], [6.757, 3.296, 12.528], [6.701, 4.797, 10.149], [4.477, 12.723, 14.754], [4.453, 1.636, 17.094], [6.641, 3.314, 16.783], [6.61, 4.902, 14.671], [4.371, 6.331, 10.166], [4.528, 7.871, 12.502], [6.67, 9.466, 12.405], [6.719, 11.007, 10.227], [4.467, 6.234, 14.626], [4.458, 7.704, 16.832], [6.77, 9.292, 16.71], [6.717, 11.058, 14.531], [8.907, 0.008, 19.044], [8.869, 1.458, 21.489], [2.219, 3.078, 21.375], [2.159, 4.793, 19.134], [8.915, 12.506, 23.762], [8.828, 1.546, 25.973], [2.217, 3.139, 26.0], [2.247, 4.719, 23.66], [8.906, 6.544, 19.316], [8.882, 7.78, 21.472], [2.035, 9.147, 21.526], [2.198, 10.808, 19.265], [8.788, 6.246, 23.611], [8.885, 7.752, 26.013], [2.229, 9.337, 25.985], [2.212, 10.872, 23.699], [4.454, -0.148, 19.244], [4.496, 1.461, 21.501], [6.692, 3.217, 21.627], [6.753, 4.793, 19.276], [4.454, 12.49, 23.759], [4.536, 1.53, 26.0], [6.694, 3.312, 25.807], [6.684, 4.706, 23.756], [4.46, 6.296, 19.216], [4.485, 7.784, 21.53], [6.876, 9.215, 21.441], [6.704, 10.82, 19.151], [4.664, 6.103, 23.722], [4.472, 7.721, 25.973], [6.673, 9.379, 25.987], [6.702, 10.874, 23.669], [8.88, -0.048, 28.299], [8.871, 1.486, 30.668], [2.232, 3.105, 30.598], [2.182, 4.747, 28.324], [8.919, 12.49, 32.926], [8.868, 1.559, 35.141], [2.222, 3.25, 35.347], [2.241, 4.715, 32.892], [8.88, 6.406, 28.467], [8.878, 7.779, 30.522], [2.04, 9.152, 30.532], [2.232, 10.854, 28.308], [8.799, 6.245, 32.657], [8.889, 7.78, 35.043], [2.222, 9.391, 35.057], [2.198, 10.845, 32.723], [4.462, -0.077, 28.282], [4.49, 1.463, 30.576], [6.671, 3.228, 30.659], [6.727, 4.696, 28.254], [4.442, 12.444, 32.807], [4.496, 1.562, 35.001], [6.701, 3.271, 34.781], [6.683, 4.724, 32.776], [4.477, 6.261, 28.316], [4.48, 7.762, 30.627], [6.862, 9.212, 30.572], [6.654, 10.84, 28.327], [4.649, 6.103, 32.841], [4.458, 7.749, 35.114], [6.672, 9.422, 35.188], [6.705, 10.85, 32.82]]}, "run_times": ["r²SCAN+rVV10 relaxation of a strained layer in VASP, 2 runs (32 atoms): 1,928 to 4,316 s each on 16 vCPUs (AMD EPYC).", "r²SCAN and HSE06 levels of a strained layer in VASP, 2 runs (32 atoms): 2,411 to 4,500 s each on 16 vCPUs (AMD EPYC).", "r²SCAN levels of a strained layer, without and with spin–orbit coupling, in VASP, 2 runs (32 atoms): 1,096 to 1,102 s each on 16 vCPUs (AMD EPYC).", "r²SCAN relaxation of the superlattice in VASP (128 atoms): 4,973 s on 60 vCPUs (AMD EPYC)."]}